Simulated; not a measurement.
{"property": "binding of a point defect to a dislocation", "host": "BN", "host_structure": "zinc-blende", "dislocation": "perfect screw dislocation", "burgers_vector": "1/2⟨110⟩, 2.55 Å long", "line": "⟨110⟩", "form": "another bonding, which relaxed from the start 'shuffle set, in the middle of a six-membered ring' (rings as seen along the line)", "defect": "Be in place of B", "series": ["Substitutes for B, and its vacancy, at the perfect screw dislocation (glide set) in c-BN, by defect", "Be in place of B at the dislocations of c-BN, by dislocation"], "definition": "The defect's energy in the perfect crystal less that at its best place found at the core, each over the same cell without it, so that a positive value means attraction. The defect is defined by the atoms added and removed, and may take any shape. The main value has the Fermi level at the middle of each method's own gap, and on each side the charge that HSE06 makes stable there, among those found. The cores' own bands keep their filling.", "cell": "A periodic cell of 576 atoms, 10.2 Å long along the line, has two straight dislocations of opposite sign. Each lies 13 Å from the nearest other, and the cell was strained to cancel its mean stress, except along the line. They were begun undissociated, and the cell is too small for widely split partials. One dislocation takes the defect.", "method": "Plane-wave PAW DFT in our DFT code, at 0 K, with no vibrations or spin–orbit coupling. Every run has a cutoff of 330 eV (the middle of its fade, and below the program's default for many elements) and Gaussian smearing of 0.01 eV. r²SCAN relaxed the structures, at its own lattice. The values in HSE06 and a dielectric-dependent r²SCAN hybrid (22.4% exact exchange, which is 1/ε∞ in r²SCAN) are single points on those. Each supercell's energy follows our DFT code's search for lower electronic states, magnetic ones included. The reference is a perfect supercell of 576 atoms with the same length along the line. Forces are under 0.02 eV/Å, at the k-point (¼, ¼, ¼). Charged cells have Kumagai and Oba's correction, with r²SCAN's static permittivity (a mean of 6.9), and the two cells are aligned by the potential at the atoms farthest from the cores. A charge counts only where our own test finds its carriers bound to the defect, and not spread through the cell or along a core. A carrier that only a hybrid's own relaxation would trap is missed.", "search": "At the core the learned potential PET-MAD made 53 relaxations, from unlike sites and from random leaps. At each charge of the main search another learned potential relaxed 27 starts. DFT relaxed 9 structures: the lowest of those and some sites picked for their strain or bonding, and at other charges its own lowest and some with a bond opened. The perfect crystal was searched likewise, with 3 in DFT.", "known_errors": "This kind of calculation missed its small check against measurements. In Si, r²SCAN binds neutral O 44% and neutral B 90% more strongly than measured, and neutral Au 53% more weakly, though measurements average over sites. A weaker check of sites, mostly against images of nitride alloys, passed with 9 of 10: in eight cases in GaN, AlN and diamond (four from one experiment) r²SCAN puts the solute on the observed side of the core, as its size alone would, and in GaN it picks the dislocation that gathers more Al, but not the one that gathers more Mg. Binding energies in other hosts, and the charge levels, are unchecked. In 15 repeats, a cell with 1.8 times the atoms changed r²SCAN's binding by 0.025 eV (3%) on average, and by up to 0.08 eV (20%) for a charged dopant in GaAs. In 5, a longer line changed it by 0.016 eV (1%) on average. In 29 random cases, two searches from different seeds, one twice as wide and neither with exchanges of atoms, gave main values within 0.05 eV in 25. For a vacancy and an interstitial in SiC they differed by 0.6 and 0.7 eV (19 and 66%). In 6 cases the energy at some charge differed by over 0.1 eV, so the other charges and the levels are less sure. On 67 bindings in 14 semiconductors, r²SCAN in VASP differed by 0.024 eV (2%) on average, and at most by 0.18 eV (43%), for Cu in InP. That leaves out five in which VASP ended in another spin state, and those in which it gave no value. In 58 tests of r²SCAN, PBEsol and RPBE on small cells, these settings gave forces within 0.5% of those at 600 eV with the default cores.", "charge": {"at_the_core": -1, "in_the_perfect_crystal": -1}, "binding_energy_eV": {"r²SCAN": 0.71, "HSE06": 0.72, "dielectric-dependent r²SCAN hybrid": 0.72}, "agreement": "All find attraction. They span 0.01 eV, or 1% of their mean size.", "by_charge": {"+1": {"r²SCAN at the core": "leaves holes in a band", "r²SCAN in the perfect crystal": "leaves holes in a band"}, "0": {"r²SCAN at the core": "leaves holes in a band", "r²SCAN in the perfect crystal": "4 N at 1.64–1.67 Å, 1.0 μB"}, "−1": {"r²SCAN at the core": "4 N at 1.63–1.75 Å, 0.0 μB", "r²SCAN in the perfect crystal": "4 N at 1.65 Å, 0.0 μB", "binding_eV": {"r²SCAN": 0.71, "HSE06": 0.72}}}, "charge_levels": {"about": "Transitions between the charges that count, in eV above the perfect crystal's valence edge, so with no shallow, hydrogen-like ones. HSE06 has only the charges that r²SCAN makes stable in or near its gap, at the core or in the crystal. The core's are given only within the window in which the clean core stays neutral, as judged by the clean array's bands and by opening or forming a bond to trap two carriers, with like trials of one.", "r²SCAN": {"crystal's_gap": 5.0, "in_the_perfect_crystal": {"0/−1": 0.18}, "window": [1.66, 3.68], "at_the_core": "none found", "binding_eV_with_the_Fermi_level_at_the_window's_ends": [0.71, 0.71]}, "HSE06": {"crystal's_gap": 5.79, "in_the_perfect_crystal": {"0/−1": 0.23}, "window": [1.71, 4.51], "at_the_core": "none found", "binding_eV_with_the_Fermi_level_at_the_window's_ends": [0.72, 0.72]}}, "by_place": {"about": "r²SCAN's binding at each unlike place that it relaxed, with the charge −1 there and in the perfect crystal.", "columns": ["x from the core's middle (Å)", "y", "the clean site's volume (% over the crystal's)", "nearest atoms", "binding (eV)"], "rows": [[-2.7, 0.3, -1.1, "4 N at 1.63–1.75 Å", 0.71], [1.0, 2.3, 4.6, "4 N at 1.57–1.79 Å", 0.46], [6.4, -6.0, 0.3, "4 N at 1.65–1.66 Å", 0.02, "between the dislocations"], [2.7, -1.9, 0.5, "4 N at 1.66–1.67 Å", -0.1], [-0.6, 0.4, 11.2, "3 N at 1.46–1.59 Å", -0.49]]}, "structures_in_r²SCAN": {"about": "Of the main states. Atoms are given in Å from the guest, with z along the line, and at the core y normal to {111}. The crystal's nearest neighbours are 1.56 Å apart. A Löwdin charge depends on its basis, and suits only a comparison of the two places.", "clean_core": {"period_ang": 2.55, "in_5.11_ang_of_line": {"rings_of_3_4_5_or_7_atoms": {}, "atoms_without_their_four_usual_neighbours": {"B bonded to 3 N": 2, "N bonded to 3 B": 2}}, "shortest_and_longest_bonds_ang": {"B–N": [1.35, 1.72]}, "least_and_greatest_bond_angle_deg": [99, 122]}, "at_the_core": {"ang_from_the_core's_middle": 2.7, "clean_site's_Voronoi_volume_percent_over_the_crystal's": -1.1, "clean_site's_neighbours": {"N": 4}, "electron's_potential_energy_at_the_clean_site_over_the_far_atoms'_eV": -0.51, "nearest_atoms": "4 N at 1.63–1.75 Å", "ang_off_its_site": 0.03, "host_atoms_that_moved_over_0.3_bonds": 0, "Lowdin_charge_e": 1.61, "moment_added_to_the_cell_muB": 0.0, "charge_correction_eV": 0.16, "atoms": ["Be 0.00 0.00 0.00", "N 0.80 -0.54 -1.31", "N -1.51 -0.59 0.07", "N -0.04 1.64 -0.25", "N 0.81 -0.59 1.44", "B 2.10 0.04 1.08", "B -0.77 2.07 1.03", "B 0.84 -2.09 -0.96", "B -2.20 -0.06 -1.24", "B -0.02 -0.02 2.53", "B -1.40 -2.12 0.22", "B 1.40 2.09 -0.40", "B -2.21 -0.06 1.27", "B -0.01 -0.01 -2.56", "B 2.12 0.05 -1.52", "B -0.78 2.09 -1.49", "N 2.18 1.53 0.80", "N -0.04 1.55 2.33"]}, "in_the_perfect_crystal": {"nearest_atoms": "4 N at 1.65 Å", "ang_off_its_site": 0.0, "host_atoms_that_moved_over_0.3_bonds": 0, "Lowdin_charge_e": 1.6, "moment_added_to_the_cell_muB": 0.0, "charge_correction_eV": 0.16, "atoms": ["Be 0.00 0.00 0.00", "N 0.78 -0.55 1.35", "N 0.78 -0.55 -1.35", "N 0.00 1.65 0.00", "N -1.56 -0.55 0.00", "B 0.02 -0.01 2.55", "B 0.02 -0.01 -2.55", "B 1.45 2.09 0.00", "B -1.49 -2.07 0.00", "B 2.20 -0.01 1.29", "B 0.74 -2.07 1.29", "B -0.73 2.09 -1.26", "B -2.22 -0.01 1.26", "B -2.22 -0.01 -1.26", "B 0.75 -2.07 -1.29", "B 2.20 -0.01 -1.29", "B -0.73 2.09 1.26"]}}, "run_times": ["r²SCAN relaxation of the host alone in the dipole's cell, with a search for lower electronic states, in our DFT code (576 atoms): 15 s on one H100.", "a search of a defect's sites and shapes, with the learned potential PET-MAD, 2 runs (576 atoms): 424 to 442 s each on 16 vCPUs (AMD EPYC).", "r²SCAN relaxation of the defect in the dipole's cell, with a search for lower electronic states, in our DFT code, 9 runs (576 atoms): 15 to 86 s each on one H100.", "relaxations with a learned potential, and not DFT, 6 runs (576 atoms): 5 to 8 s each on one shared H100.", "HSE06 single point of the defect in the dipole's cell, with a search for lower electronic states, in our DFT code (576 atoms): 23 s on one H100.", "HSE06 single point of the host alone in the dipole's cell, with a search for lower electronic states, in our DFT code (576 atoms): 22 s on one H100.", "r²SCAN relaxation of carriers that the clean core traps, in the dipole's cell, with a search for lower electronic states, in our DFT code, 8 runs (576 atoms): 23 to 86 s each on one H100.", "HSE06 single point of carriers that the clean core traps, in the dipole's cell, with a search for lower electronic states, in our DFT code (576 atoms): 24 s on one H100.", "dielectric-dependent r²SCAN hybrid single point of the defect in the dipole's cell, with a search for lower electronic states, in our DFT code (576 atoms): 32 s on one H100.", "dielectric-dependent r²SCAN hybrid single point of the host alone in the dipole's cell, with a search for lower electronic states, in our DFT code (576 atoms): 36 s on one H100.", "r²SCAN relaxation of the host alone in the perfect supercell, with a search for lower electronic states, in our DFT code (576 atoms): 13 s on one H100.", "r²SCAN relaxation of the defect in the perfect supercell, with a search for lower electronic states, in our DFT code, 3 runs (576 atoms): 15 to 22 s each on one H100.", "HSE06 single point of the defect in the perfect supercell, with a search for lower electronic states, in our DFT code, 2 runs (576 atoms): 29 to 31 s each on one H100.", "HSE06 single point of the host alone in the perfect supercell, with a search for lower electronic states, in our DFT code (576 atoms): 31 s on one H100.", "dielectric-dependent r²SCAN hybrid single point of the defect in the perfect supercell, with a search for lower electronic states, in our DFT code (576 atoms): 31 s on one H100.", "dielectric-dependent r²SCAN hybrid single point of the host alone in the perfect supercell, with a search for lower electronic states, in our DFT code (576 atoms): 41 s on one H100."]}